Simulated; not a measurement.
{"formula": "Ni3Bi2S2", "space_group": "C2/m", "property": "plasma frequency and Fermi velocity", "method": {"name": "r²SCAN", "program": "The DFT code and BoltzTraP2 26.3.1", "known_error": "In our tests on 28 metals, its plasma frequencies missed the measured ones by 13% in the median and were mostly too high, most of all in the magnets Fe and FeSn, at 1.7 and 2.6 times the measured."}, "notes": ["BoltzTraP2 interpolated the bands from 621 irreducible k-points. The sums over the Fermi surface are at 300 K, without spin–orbit coupling. The plasma frequency is Drude's, unscreened. All electrons are taken to have one mean free path λ, which isn't calculated. Correlations that make electrons heavier are left out.", "The remaining notes are on the crystal's structure and ground state.", "A measured crystal that otherwise matches it is reported with a distortion to a lower symmetry, which the calculated one lacks."], "values": {"plasma_frequency_eV": 3.74, "rms_fermi_velocity_1e5_m_per_s": 5.86, "resistivity_times_mean_free_path_1e-16_ohm_m2": 21.9, "lowest_plasma_frequency_eV": 3.11, "highest_plasma_frequency_eV": 4.15, "resistivity_times_mean_free_path_along_best_axis_1e-16_ohm_m2": 17.2, "resistivity_times_mean_free_path_along_worst_axis_1e-16_ohm_m2": 32.4}, "structure": {"cell": {"a": 11.111, "b": 8.07, "c": 8.059, "beta": 45.48}, "sites": [["Ni", "4e", 0.25, 0.25, 0], ["Ni", "4g", 0, 0.2309, 0], ["Ni", "4i", 0.2286, 0, 0.2883], ["Bi", "4i", 0.0032, 0, 0.2438], ["Bi", "4i", 0.4922, 0, 0.7819], ["S", "8j", 0.2274, 0.2691, 0.2893]], "relaxed_in": "r²SCAN", "starting_structure": "a measured one from the Crystallography Open Database"}, "ground_state": {"method": "r²SCAN", "program": "dft", "energy_above_hull_meV_per_atom": 0, "magnetic_order": "none"}, "notes_on_the_results": {"notes": ["The plasma frequency is 4.15 eV at 12° from a, 3.89 along b and 3.11 at 12° from the normal to the ab plane, with a root mean square of 3.74. On their own k-mesh, these sums have 0.29 states per eV and atom at the Fermi level.", "The resistivity times λ is 17.2 × 10⁻¹⁶ Ω m² at 10° from a, 20.7 along b and 32.4 at 10° from the normal to the ab plane, with a harmonic mean of 21.9.", "The remaining notes are on the crystal's structure and ground state.", "The crystal's relaxation began in space group C2/m with 28 atoms in the primitive cell, and ended within 0.03 Å of a smaller cell in that group.", "Spin–orbit coupling takes the ground state's density of states at the Fermi level from 0.29 to 0.39 per eV per atom."]}, "run_times": {"this_property": ["r²SCAN single point with band energies, 5 runs (14 atoms, 180 k-points): from 15 s (bands at 86 k-points) to 31 s (bands at 621 k-points) on 16 vCPUs (AMD EPYC), summing to 2.0 min.", "BoltzTraP2, band interpolation and Boltzmann transport, 3 runs (14 atoms, 5 bands): from 6 s (86 irreducible k-points) to 7 s (621 irreducible k-points) on 4 vCPUs (AMD EPYC), summing to 19 s.", "Together these used 34 vCPU-minutes."]}}